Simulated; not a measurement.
{"formula": "NaLi3MnN3", "space_group": "R-3", "property": "plasma frequency and Fermi velocity", "method": {"name": "r²SCAN", "program": "The DFT code and BoltzTraP2 26.3.1", "known_error": "In our tests on 28 metals, its plasma frequencies missed the measured ones by 13% in the median and were mostly too high, most of all in the magnets Fe and FeSn, at 1.7 and 2.6 times the measured."}, "notes": ["BoltzTraP2 interpolated the bands from 1948 irreducible k-points. The sums over the Fermi surface are at 300 K, without spin–orbit coupling. The plasma frequency is Drude's, unscreened. All electrons are taken to have one mean free path λ, which isn't calculated. Correlations that make electrons heavier are left out.", "These are the figures of the magnetic order that is given, and can change much with that order.", "The remaining notes are on the crystal's structure and ground state.", "One of its competing phases is an azide, and r²SCAN makes azides too stable beside N₂. So an azide can seem stable though the real one would release energy by giving off N₂.", "r²SCAN can give a metal moments that are too large, or that the real one lacks, and can choose the wrong order."], "caution": "The crystal's structure or ground state is in some doubt; see the notes after the results.", "structure": {"cell": {"a": 5.706, "c": 18.399}, "sites": [["Na", "6c", 0, 0, 0.1618], ["Li", "18f", 0.0219, 0.3982, 0.3751], ["Mn", "6c", 0, 0, 0.4346], ["N", "18f", 0.0103, 0.2886, 0.5913]], "relaxed_in": "r²SCAN", "starting_structure": "a calculated one, made by putting other elements into a structure from the Materials Project or the Crystallography Open Database and relaxing it with the learned potential PET-OMat"}, "values": {"plasma_frequency_eV": 0.78, "rms_fermi_velocity_1e5_m_per_s": 0.97, "resistivity_times_mean_free_path_1e-16_ohm_m2": 83.9, "lowest_plasma_frequency_eV": 0.63, "highest_plasma_frequency_eV": 1.01, "resistivity_times_mean_free_path_along_best_axis_1e-16_ohm_m2": 52.2, "resistivity_times_mean_free_path_along_worst_axis_1e-16_ohm_m2": 121, "spin_polarisation_of_current_percent": 100}, "ground_state": {"method": "r²SCAN", "program": "dft", "energy_above_hull_meV_per_atom": 35, "magnetic_order": "ferromagnetic"}, "notes_on_the_results": {"notes": ["The plasma frequency is 0.63 eV in the ab plane and 1.01 along c, with a root mean square of 0.78.", "The resistivity times λ is 121 × 10⁻¹⁶ Ω m² in the ab plane and 52.2 along c, with a harmonic mean of 83.9.", "The mean plasma frequency is 0.78 eV for the majority spin and 0.00 eV for the minority spin, which add in squares. In these sums the two spins have 0.27 and 0.00 states per eV and atom. With one relaxation time, the current's spin polarisation is 100%, in favour of the majority spin.", "The remaining notes are on the crystal's structure and ground state.", "Without a U, r²SCAN may turn an insulating nitride with moments into a metal: in our tests HSE06 opened a gap of over 0.3 eV in 12 of 40 such metals."]}, "run_times": {"this_property": ["r²SCAN single point with band energies, 8 runs (16 atoms, 675 k-points, spin-polarised): from 13 s (bands at 78 k-points) to 71 s (bands at 974 k-points) on 16 vCPUs, summing to 5.5 min.", "BoltzTraP2, band interpolation and Boltzmann transport, 4 runs (16 atoms, 4 bands): from 2 s (78 irreducible k-points) to 18 s (1,948 irreducible k-points) on 4 vCPUs (AMD EPYC), summing to 26 s.", "Together these used 90 vCPU-minutes."]}}